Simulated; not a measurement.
{"formula": "Nb2CS2", "space_group": "R-3m", "property": "band gap", "method": {"name": "HSE06, without phonons or spin–orbit coupling", "program": "dft", "known_error": "In our tests HSE06 closed several narrow gaps, of up to 0.3 eV, and an optical one of 0.75 eV. A zero can also be false where the real crystal has a lower symmetry."}, "notes": ["The calculation keeps the crystal's symmetry, so it could miss a gap that needs orbitals or charges to order, or atoms to pair."], "caution": "The crystal's structure or ground state is in some doubt; see the notes after the results.", "structure": {"cell": {"a": 3.282, "c": 25.773}, "sites": [["Nb", "6c", 0, 0, 0.3795], ["C", "3a", 0, 0, 0], ["S", "6c", 0, 0, 0.2244]], "relaxed_in": "r²SCAN+rVV10", "starting_structure": "a calculated one from the Alexandria database"}, "values": {"band_gap_eV": 0.0}, "measured": ["Measured on Nb2CS2 (MXene): band gap 0 eV (a metal, no gap)."], "ground_state": {"method": "r²SCAN+rVV10", "program": "dft", "energy_above_hull_meV_per_atom": 37, "band_gap_eV": 0.0, "magnetic_order": "none"}, "notes_on_the_results": {"notes": ["The remaining notes are on the crystal's structure and ground state.", "The crystal's relaxation moved far from the starting structure.", "The crystal's relaxation began in space group C2/m with 5 atoms in the primitive cell, and ended within 0.03 Å of the higher symmetry of space group R-3m."]}, "run_times": {"this_property": ["HSE06 single point with band energies (5 atoms, 192 k-points, bands at 11 k-points): 10 s on 16 vCPUs (AMD EPYC).", "HSE06 single point (5 atoms, 192 k-points): 12 s on 16 vCPUs (Intel Xeon).", "Together these used 5.9 vCPU-minutes."]}}